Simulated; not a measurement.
{"formula": "Sc3PbB", "space_group": "Pm-3m", "property": "Seebeck coefficient against doping and temperature", "of": {"carriers": "electrons"}, "method": {"name": "Boltzmann equation at a constant relaxation time, on HSE06's bands with spin–orbit coupling", "program": "The DFT code and BoltzTraP2 26.3.1", "known_error": "In our tests on five undoped semimetals at 300 K, it had the wrong sign in two, and missed the measured coefficients by 8 to 79 μV/K, while it gave another, Fe₂VAl, a false gap of about 1 eV. In later tests with the DFT code on ScAs and WSi₂, whose bands overlap by over 1 eV, it had the right signs, and missed their small coefficients by up to 7 μV/K. Our only test on a doped crystal whose bands overlap by over 0.1 eV in r²SCAN was Cu₃SbSe₄, which is really a semiconductor, and there it missed measured coefficients by up to 370 μV/K. Our tests had bands that were fitted to HSE06's levels at fewer k-points."}, "notes": ["Each mass is that of one parabolic band with as many electrons and the same conductivity or Seebeck coefficient. Those are of the electrons alone, and count the undoped crystal's own among them.", "While one sign of carrier conducts, the coefficient depends on how the relaxation time changes with energy, and not on its length. The second set of values has scattering in proportion to the density of states, which in doped crystals missed measurements by more, nearly always falling short, and sometimes had the wrong sign. Among undoped semimetals it had the measured sign in CoSi, NbP, NbAs, TaAs and ScAs, but on r²SCAN's bands not in Fe₂VAl.", "Doping only moves the Fermi level in the static crystal's bands, which is crude at 10²¹ per cm³. Phonon drag and polarons are left out, and whether the crystal can be so doped or so heated isn't calculated."], "caution": "Some of these results are doubtful; see the notes after them.", "structure": {"cell": {"a": 4.671}, "sites": [["Sc", "3c", 0, 0.5, 0.5], ["Pb", "1a", 0, 0, 0], ["B", "1b", 0.5, 0.5, 0.5]], "relaxed_in": "r²SCAN", "starting_structure": "a measured one from the Crystallography Open Database"}, "values": {"net_doping_per_cm3": [1e+18, 1e+19, 1e+20, 1e+21], "seebeck_coefficient_microvolt_per_K": {"300 K": [15, 14, 5, -27], "600 K": [24, 23, 15, -44], "900 K": [30, 29, 21, -47]}, "seebeck_coefficient_with_scattering_by_density_of_states_microvolt_per_K": {"300 K": [-32, -33, -43, 9], "600 K": [-17, -17, -23, -7], "900 K": [2, 2, -2, -11]}, "conductivity_over_relaxation_time_1e18_per_ohm_m_s": {"300 K": [26, 26, 26, 39], "600 K": [32, 32, 31, 40], "900 K": [39, 38, 38, 43]}, "undoped_seebeck_coefficient_microvolt_per_K": {"300 K": 15, "600 K": 24, "900 K": 30}, "undoped_seebeck_coefficient_with_scattering_by_density_of_states_microvolt_per_K": {"300 K": -32, "600 K": -17, "900 K": 2}, "undoped_conductivity_over_relaxation_time_1e18_per_ohm_m_s": {"300 K": 26, "600 K": 32, "900 K": 39}, "undoped_carriers_of_each_sign_per_cm3": {"300 K": 1.8e+20, "600 K": 2.8e+20, "900 K": 4.1e+20}, "fermi_level_above_the_conduction_band_bottom_eV": {"300 K": [0.09, 0.09, 0.1, 0.27], "600 K": [0.1, 0.1, 0.11, 0.26], "900 K": [0.11, 0.11, 0.12, 0.25]}, "conductivity_mass_in_electron_masses": {"300 K": [0.36, 0.37, 0.39, 0.72], "600 K": [0.49, 0.49, 0.51, 0.74], "900 K": [0.61, 0.61, 0.62, 0.78]}, "seebeck_mass_in_electron_masses": {"300 K": [1.1, 1.1, 1.0, 0.93], "600 K": [0.96, 0.96, 0.95, 0.99], "900 K": [1.0, 1.0, 1.0, 1.1]}, "highest_power_factor_over_relaxation_time_1e10_W_per_m_K2_s": {"300 K": 2.8, "600 K": 7.8, "900 K": 9.6}, "doping_at_that_power_factor_per_cm3": {"300 K": 1e+21, "600 K": 1e+21, "900 K": 1e+21}, "seebeck_coefficient_at_that_power_factor_microvolt_per_K": {"300 K": -27, "600 K": -44, "900 K": -47}, "overlap_of_these_bands_eV": 0.24}, "ground_state": {"method": "r²SCAN", "program": "dft", "energy_above_hull_meV_per_atom": 0, "magnetic_order": "none"}, "notes_on_the_results": {"notes": ["Those differ slightly, which adds to the error of any difference between the runs, and can by itself fail a check.", "HSE06's levels were calculated at every k-point. A rough fit to them, from r²SCAN's bands, served only to choose the first of those k-points.", "The bands have an overlap of 0.24 eV, against an overlap of 0.12 eV in r²SCAN with spin–orbit coupling. A narrow gap or an overlap can change much with the method, and these results with it.", "Within 0.3 eV of their bottom, the conduction bands have minima at a point near k = (0.19, 0, 0) (6 valleys) and at a point near k = (0.1, 0.08, 0) (12 valleys, 0.04 eV higher). Here k is in the reciprocal axes of the conventional cell. Valleys with a barrier of under 15 meV between them count as one. Where two bands cross, the interpolation can make the crossing look like a valley.", "The sums count the calculated bands' states within 1.2 eV of the band edges, with BoltzTraP2's limit on the Fermi function's argument (fd._FD_XMAX) set to 60. For the second set, our script finds the mean squared velocity at each energy in bins of 0.005 meV, on up to eight randomly shifted k-meshes.", "BoltzTraP2 interpolated the bands from 267 k-points that symmetry leaves distinct, and misses further points near the edges by about 2 meV. As a check, the sums were repeated with those further points in the interpolation, and on a coarser mesh of the interpolated bands, each time with other random shifts. That changes the given tables of Seebeck coefficients and conductivities by 1% or less, with a coefficient's size taken as at least 86 μV/K and at most 500.", "If the real crystal has a gap, even HSE06 may leave it too narrow or closed, since the structure was relaxed without one, which can move the bonds that set it.", "The undoped crystal's own electrons and holes change the coefficient by 10 μV/K or more up to 10²⁰ per cm³ at 300 K, up to 10²¹ at 600 K and up to 10²¹ at 900 K, and the second set's often at heavier doping and lower temperature too. Those values, of which some even have their sign reversed, hang on the overlap, and on giving electrons and holes the same relaxation time.", "The undoped values hang on the overlap, and the coefficient above all on the assumption that electrons and holes have the same relaxation time. At 300 and 600 K the two sets disagree even in its sign, so the bands alone don't settle it.", "The highest power factor is sought among the dopings of 10¹⁷ to 10²¹ per cm³ that give the coefficient the carriers' own sign, and leave the Fermi level within 0.5 eV of the overlap. At 300, 600 and 900 K it is still rising at one of those limits. At 300, 600 and 900 K its coefficient is under 100 μV/K in size, so the carriers' own conduction of heat would leave a poor thermoelectric."]}, "run_times": {"this_property": ["r²SCAN+SOC single point with band energies, 3 runs (5 atoms, 500 k-points): from 10 s (bands at 10 k-points) to 16 s (bands at 35 k-points) on 4 vCPUs (AMD EPYC), summing to 40 s.", "r²SCAN+SOC single point with band energies, 3 runs (5 atoms, 500 k-points): from 7 s (bands at 55 k-points) to 11 s (bands at 206 k-points) on 16 vCPUs (AMD EPYC), summing to 28 s.", "Gaussian-process model of a hybrid's correction to the bands, 4 runs: 2 to 3 s each on 4 vCPUs (Intel Xeon), summing to 9 s.", "HSE06+SOC single point with band energies, 3 runs (5 atoms, 5×5×5 k-mesh, light settings): from 35 s (bands at 13 k-points) to 40 s (bands at 18 k-points) on 16 vCPUs (AMD EPYC), summing to 1.9 min.", "HSE06+SOC single point with band energies, 5 runs (5 atoms, 5×5×5 k-mesh, light settings): from 3.7 min (bands at 7 k-points) to 81 min (bands at 126 k-points) on 16 vCPUs (Intel Xeon), summing to 3.5 h.", "BoltzTraP2, band interpolation and Boltzmann transport, 3 runs (5 atoms, 6 bands): from 27 s (291 irreducible k-points) to 55 s (267 irreducible k-points) on 4 vCPUs (Intel Xeon), summing to 1.9 min.", "BoltzTraP2, band interpolation and search for valleys (5 atoms, 6 bands, 267 irreducible k-points): 18 s on 4 vCPUs (Intel Xeon).", "Together these used 56 vCPU-hours."]}}